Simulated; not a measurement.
{"step": "Rh(CH2CHCHCH2)(Cp)* → Rh(CH2CHCHCH2)* + (Cp)*", "covered_by": "NH*, 14 in the cell, or 7.9 a nm²", "abbreviations": {"Cp": "cyclopentadienyl, C5H5"}, "face": "Rh(211)", "about": "Part of a network of reactions for the thermal atomic layer deposition of Rh on itself. The slab was cut from the crystal at rev-vdW-DF2's lattice (a = 3.811 Å), and is 8.4 Å thick, with its lowest 50% of atoms held. It has (111) terraces three atoms wide, between (100) steps. In rev-vdW-DF2's tests of this slab with Cl, CO and an adatom, a finer k-mesh than the energies' moved an energy of adsorption by up to 0.02 eV (1.3%), a wider cell (where the site was the same) by 0.006 eV (0.4%), and more held layers by 0.03 eV (1.7%), where the percentages are of those energies' mean size. The clean slab has no moment in rev-vdW-DF2, but r²SCAN+rVV10 has a magnetic state that is 2 meV an atom lower, which isn't used.", "method": "Plane-wave PAW DFT in our DFT code. rev-vdW-DF2 made the structures and vibrations, from starts that learned potentials proposed, and r²SCAN+rVV10, optB88-vdW and RPBE are single points on those structures. optB88-vdW is close kin to rev-vdW-DF2, so their agreement shows little. RPBE has no dispersion, so it binds large fragments too weakly, to the slab and to each other. A star marks what is adsorbed. Energies are electronic, with no zero-point energy unless they say so. PET-MAD ran with D3 dispersion. The slab is Rh120, with its lowest 60 atoms held, in a cell of 1.78 nm² by 25 Å, with a dipole correction. Its k-mesh is 2×2 shifted for structures and 2×2 shifted for energies, which are extrapolated from a Gaussian smearing of 0.2 eV. Each energy had a search for lower electronic states. rev-vdW-DF2's also tested for a magnet, and the other methods have spin only where it found one. In a bond or a structure the slab's atoms are marked (s) and the layer's (l), and z is from the slab's highest atom under the layer alone. Atoms count as bonded within 1.22 times the sum of their covalent radii plus 0.1 Å, and hollows of different stacking aren't told apart. Wavenumbers are with the slab held still, so by the reduced mass the stretch of a bond to one of its atoms is too low, by up to about half where that atom is much the lighter. The layer is held still too, so the stretch of a heavy atom's bond to one of its light atoms can be several times too low. The layer's copies are spectators, and whatever the equation names is added to them. Every structure has that same count, which stay whole on the slab but are arranged anew, and its energy is taken against the layer alone, as its own search arranged it, which needn't be the lowest way. What is added can squeeze the spectators into the rest of a small cell, which can cost more than on a wide face at this coverage. Only a metal atom that is added, bare or in a complex, may bond to spectators, and not if one of its ligands is their like. Any other bond to one counts as another species, and so as another step. Whether such a layer would form, or last at a process's temperature, isn't tested here. Each reactant and product is at its lowest found, in a cell of its own with the whole layer. But Rh(CH2CHCHCH2)(Cp)* was sought by landing the free molecule, so a lower form may lie behind a barrier. A path may pass through such a form, and the values still count from the given one.", "the_layer_alone_in_rev-vdW-DF2": {"copies_by_their_bonds": {"N to 3 Rh": 10, "N to 4 Rh": 4}}, "search": "The learned potential PET-MAD began 32 scans, tried tops in 96 further arrangements of the spectators, and refined the lowest. DFT tried 2 of its lowest paths, and a lower one may exist. Moves between sites, of the spectators too, are taken to be faster than the step.", "known_errors": ["Against 15 barriers of small molecules on Ru, Rh, Ir and NiAl, derived from measurements (three are those of functionals that match molecular beams, one of them RPBE), the mean absolute error was 0.41 eV (46% of the mean size) in rev-vdW-DF2, 0.50 (55%) in r²SCAN+rVV10, 0.35 (39%) in optB88-vdW and 0.16 (18%) in RPBE. On average rev-vdW-DF2 put the 7 from the gas 0.56 eV (77%) too low, the 5 splittings on the surface 0.29 eV (31%) too low and the 3 recombinations 0.28 eV (22%) too high. In rev-vdW-DF2, 29 differences between them of over 0.2 eV (0.87 on average) were 58% off, and 86% had the right sign. So rev-vdW-DF2 missed our pass mark (0.2 eV and 25%, with differences under 50% off and 85% right in sign). RPBE met it. Trends between faces are barely tested. No measured case had a halogen, a precursor or a large ligand, or was on Mo or a silicide.", "In all 26 whole reactions that were checked against tabulated enthalpies (of metal halides, carbonyls and RuO₄), all four methods put the way from the gaseous precursor to the film too far uphill, by a mean 1.6 to 1.9 eV a molecule (47% to 57% of the mean size). Their spread doesn't show this error, and how it's shared among the steps is unknown.", "That check is of clean faces. Among spectators only two values were checked, water's binding among O on Ru and CO's barrier to burning among O on Rh (with 0.44 of a layer, against the measured 0.5), and the mean absolute error was 0.18 eV (20% of the mean size) in rev-vdW-DF2, 0.33 (37%) in r²SCAN+rVV10, 0.18 (21%) in optB88-vdW and 0.27 (30%) in RPBE. These are too few for a pass.", "A lower arrangement may exist. A fragment that is no step's reactant has seldom had such a start.", "Of 161 random states and tops on covered faces, a search twice as long from another seed found one lower by over 0.1 eV for 29 (18%), by 1.12 eV at most, and only a higher one for 25. It found one for 1 of the 2 that had none.", "In 14 random cases with no spin in the narrower cells, VASP's r²SCAN+rVV10 gave the saddles' heights over their two ends within 0.008 eV of this program's on average (1.0% of their mean size), and 0.04 eV at worst."], "outcome": "The top is a saddle that was converged on DFT's forces, with a negative curvature along its mode. DFT relaxations from its two sides gave the structures before and after it. Those could stop at 0.05 eV/Å, so either may be a shelf and no true minimum.", "top_above_the_reactants_eV": {"covered": {"rev-vdW-DF2": 0.48, "r²SCAN+rVV10": 0.1, "optB88-vdW": 0.54, "RPBE": 2.1, "range": "2.00 eV, 248% of their mean size (0.44 eV without RPBE)"}}, "top_above_the_free_molecule_eV": {"covered": {"rev-vdW-DF2": -0.48, "r²SCAN+rVV10": -1.09, "optB88-vdW": -0.61, "RPBE": 2.41, "range": "3.50 eV, 305% of their mean size (0.61 eV without RPBE)", "signs": "differ, but only by RPBE's"}}, "entrance": "PET-MAD pressed the molecule through the layer onto the slab and lifted it off in several ways, and DFT relaxed only the highest point of the lowest one or two, with the height of its centre held and springs that keep its bonds from stretching far, which can raise it. A point whose layer then moved by over 0.8 Å is passed over, so the easiest way in may be lower. It lay 4.0 Å from the slab, and at -0.40 eV against the free molecule in rev-vdW-DF2. So no clear barrier over the gas was seen, but the potential may hide one further in.", "rates": {"about": "By transition-state theory, at kT/h over the highest in free energy of the top and the two sides, with no tunnelling, diffusion or count of equivalent paths. Where two fragments meet, a constant is per site, and is to be multiplied by both coverages. The adsorbate's atoms vibrate harmonically on a rigid slab, with imaginary modes and those under 50 cm⁻¹ raised to that, which understates the entropy of what is loosely bound. They leave out the layer's own vibrations and the entropy of its arrangements. The products apart have no energy here, so no rise to them is counted.", "°C": [200, 300, 400], "forward": {"rev-vdW-DF2_zero_point_change_to_the_top_eV": -0.16, "rev-vdW-DF2_prefactor_over_the_top_at_300_°C_per_s": "5.0e+11", "log10_rate_constant_per_s": {"rev-vdW-DF2": [8.2, 8.9, 9.4], "r²SCAN+rVV10": [12.3, 12.2, 12.2], "optB88-vdW": [7.6, 8.3, 8.9], "RPBE": [-9.0, -5.4, -2.8], "range": [21.3, 17.6, 15.0], "range_without_RPBE": [4.7, 3.9, 3.3]}}, "from_the_gas": {"about": "Of an ideal gas that is trapped at every collision, and then either leaves or takes this step, on 15 sites a nm². It assumes a free way to where the path begins, which may be a ready hole in the layer, so the real chance may be orders of magnitude lower.", "collisions_per_site_and_s_at_10_Pa": [5400.0, 4900.0, 4500.0], "log10_chance_per_collision_if_the_way_in_is_free": {"rev-vdW-DF2": [-0.2, -0.7, -1.2], "r²SCAN+rVV10": [0.0, 0.0, 0.0], "optB88-vdW": [0.0, -0.1, -0.5], "RPBE": [-30.5, -26.1, -22.9], "range": [30.5, 26.1, 22.9], "range_without_RPBE": [0.2, 0.7, 1.2]}}}, "in_rev-vdW-DF2": {"apart": {"Rh(CH2CHCHCH2)(Cp)*": "it lies clear of the slab"}, "along_the_path": {"before": {"eV_against_the_top_on_the_structures_mesh": -0.21, "parting_Rh1–C20_Å": 2.22, "bonded": "Rh to 5 Rh; C to 2 Rh (×2); C to 1 Rh (×3)"}, "top": {"eV_against_the_top_on_the_structures_mesh": 0.0, "parting_Rh1–C20_Å": 2.63, "bonded": "Rh to 5 Rh; C to 2 Rh (×2); C to 1 Rh (×4)"}, "after": {"eV_against_the_top_on_the_structures_mesh": -0.09, "parting_Rh1–C20_Å": 3.0, "bonded": "Rh to 5 Rh; C to 2 Rh; C to 1 Rh (×6)"}}, "at_the_top": {"bonds_to_the_slab_Å": {"Rh1–Rh(s)": [2.57, 2.57, 2.59, 2.64, 2.66], "C2–Rh(s)": [2.17, 2.44], "C5–Rh(s)": [2.39, 2.45], "C7–Rh(s)": [2.18], "C12–Rh(s)": [2.15], "C14–Rh(s)": [2.2], "C20–Rh(s)": [2.43]}, "own_bonds_Å": {"C2–C5": 1.44, "C5–C7": 1.45, "Rh1–C9": 2.1, "C7–C9": 1.47, "C12–C14": 1.47, "C14–C16": 1.44, "C16–C18": 1.4, "C12–C20": 1.45, "C18–C20": 1.43}, "bader_charge_e": -0.37, "bader_charges_e": {"Rh1": 0.18, "C2": -0.16, "C5": -0.08, "C7": -0.07, "C9": -0.11, "C12": -0.1, "C14": -0.1, "C16": -0.06, "C18": -0.04, "C20": -0.12}, "work_function_eV": {"the_layer_alone": 3.48, "with_it": 3.78}, "wavenumbers_cm-1": "60i 64 88 112 117 127 136 164 167 184 233 248 305 327 340 411 461 526 560 585 616 645 697 726 741 768 798 811 823 851 857 933 945 949 962 968 996 1021 1029 1045 1061 1137 1212 1225 1276 1300 1324 1348 1372 1382 1392 1401 2685 2884 2968 3011 3015 3049 3058 3066 3078 3096 3114", "to_the_nearest_spectators_Å": ["H8–H(l) 2.29", "H6–N(l) 2.48", "H19–H(l) 2.78"], "structure_Å": "Rh1 0.00 0.00 0.47; C2 3.37 3.54 1.61; H3 3.89 4.19 2.32; H4 3.71 2.48 1.75; C5 1.96 3.74 1.41; H6 1.59 4.74 1.65; C7 0.91 2.76 1.23; H8 -0.11 3.17 1.25; C9 0.93 1.38 1.75; H10 0.18 1.27 2.55; H11 1.92 1.03 2.08; C12 -2.38 -2.42 1.79; H13 -3.41 -2.10 1.96; C14 -1.97 -3.83 1.87; H15 -2.67 -4.63 2.10; C16 -0.59 -3.83 2.28; H17 -0.01 -4.73 2.52; C18 -0.14 -2.51 2.45; H19 0.86 -2.21 2.75; C20 -1.22 -1.62 2.14; H21 -1.29 -0.59 2.49; Rh(s) -0.27 1.29 -1.74; Rh(s) 0.29 -1.39 -1.76; Rh(s) 2.12 0.41 -0.97; Rh(s) -2.35 0.88 -0.07; Rh(s) -1.84 -1.81 -0.20; Rh(s) 4.05 2.14 -0.26; Rh(s) 3.52 4.69 -0.22; Rh(s) 1.58 3.00 -0.83; Rh(s) -1.31 -4.35 -0.17; H(l) -1.01 5.20 0.69; N(l) 1.10 6.88 0.48; H(l) 2.87 -3.65 1.49"}}, "notes": ["On the clean face's lowest proposed path DFT found no saddle, as it only rises towards the products, so there is no top to compare.", "Rh(CH2CHCHCH2)(Cp)* is bound differently on the clean face (Rh to 5 Rh; C to 2 Rh; C to 1 Rh (×4)), so the two faces' values are of unlike states.", "In RPBE the reactant lies above the free molecule at this structure, so barriers and rates from that state mean little there."], "run_times": ["a search for a fragment's layers with the learned potential PET-MAD (200 atoms): 6,459 s on 16 vCPUs (Intel Xeon).", "anneals by molecular dynamics, and relaxations with a learned potential, and not DFT (148 atoms): 104 s on one shared H100.", "relaxations with a learned potential, and not DFT (148 atoms): 1 s on one shared H100.", "rev-vdW-DF2 relaxation of a slab in our DFT code, 4 runs (148 atoms): 178 to 219 s each on 16 vCPUs (AMD EPYC).", "rev-vdW-DF2 single point on a slab in our DFT code, with a search for lower electronic states, 3 runs (148 to 169 atoms): 102 to 1,068 s each on 16 vCPUs (AMD EPYC, Intel Xeon).", "a search for a fragment's poses with the learned potential PET-MAD (141 atoms): 1,648 s on 16 vCPUs (AMD EPYC).", "a search for a step's saddles with the learned potential PET-MAD, 2 runs (141 to 169 atoms): 2,817 to 3,656 s each on 16 vCPUs (AMD EPYC).", "a search for a fragment's poses among spectators with the learned potential PET-MAD (169 atoms): 1,909 s on 16 vCPUs (Intel Xeon).", "rev-vdW-DF2 search for a saddle and its ends in our DFT code, with the learned potential PET-MAD choosing the steps (169 atoms): 2,549 s on 16 vCPUs (Intel Xeon).", "r²SCAN+rVV10 single point on a slab in our DFT code, with a search for lower electronic states, 2 runs (148 to 169 atoms): 322 to 381 s each on 16 vCPUs (AMD EPYC).", "optB88-vdW single point on a slab in our DFT code, with a search for lower electronic states, 2 runs (148 to 169 atoms): 117 to 357 s each on 16 vCPUs (AMD EPYC, Intel Xeon).", "RPBE single point on a slab in our DFT code, with a search for lower electronic states, 2 runs (148 to 169 atoms): 103 to 124 s each on 16 vCPUs (Intel Xeon).", "rev-vdW-DF2 force constants of an adsorbate by finite differences in our DFT code, 4 runs (169 atoms): 1,556 to 4,498 s each on 16 vCPUs (AMD EPYC, Intel Xeon)."]}